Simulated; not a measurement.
{"formula": "RbCrI3", "space_group": "C2/c", "property": "surface energy and band edges", "of": {"face": "(1 1 0)", "termination": "RbI, with Rb at 0.30 Å beneath it as cut"}, "method": {"name": "r²SCAN+U+rVV10 (U = 1 eV on Cr) on a slab, with HSE06 for the band edges that are marked so", "program": "dft", "known_error": "Magnets with a gap are untested, and on ten faces of other crystals ionisation energies were on average 0.8 eV too low in r²SCAN and 0.4 eV off in HSE06, and up to 1.7 and 1.1 too low. No slab in those tests had a U."}, "notes": ["The slab was started in the crystal's magnetic order, and no other was tried at the face.", "The moments are sizes, for each element's outermost atoms, however deep those lie. Each is within a sphere whose radius is about 0.4 of its atom's shortest bond, so a change in that bond at the face changes the value by that alone.", "The cut breaks 10.8 Rb–I (3.74 to 4.10 Å) bonds per nm², for the two new faces together.", "In the slab's middle, the orbitals that have a U started from the crystal's own filling. Near its faces they went on from a thinner slab's, which had started from that too. The free atoms were slightly shaken. The outer ions' other fillings weren't searched, and one may lie lower.", "The slab is bare and stoichiometric. A learned potential (PET-OMat) chose its cut and starting positions, from which r²SCAN+U+rVV10 relaxed it, with its middle held. A reconstruction may have been missed.", "The values leave out spin–orbit coupling.", "The remaining notes are on the crystal's structure and ground state.", "A real form can lie above another if it is made at high pressure or temperature. DFT can also misrank two forms, as r²SCAN puts rutile above anatase, and hcp Co above bcc.", "In our tests on five chlorides and bromides, the gap in r²SCAN with a U was up to 1.5 eV too narrow.", "r²SCAN+U+rVV10 can choose the wrong magnetic order, or give one to a crystal that really has none."], "caution": "Some of these results are doubtful; see the notes after them.", "structure": {"cell": {"a": 13.615, "b": 7.961, "c": 14.181, "beta": 96.84}, "sites": [["Rb", "8f", 0.1607, 0.4783, 0.3681], ["Cr", "4a", 0, 0, 0], ["Cr", "4e", 0, 0.9689, 0.25], ["I", "8f", 0.0832, 0.2173, 0.1439], ["I", "8f", 0.088, 0.2726, 0.6474], ["I", "8f", 0.1713, 0.0138, 0.9144]], "relaxed_in": "r²SCAN+U+rVV10 (U = 1 eV on Cr)", "starting_structure": "a measured one from the Crystallography Open Database", "slab": {"atoms": 60, "thickness_A": 20.6, "surface_cell": {"a": 7.89, "b": 14.18, "gamma": 95.9}}}, "values": {"surface_energy_J_per_m2": 0.15, "ionisation_energy_eV": 4.6, "electron_affinity_eV": 3.56, "ionisation_energy_hse06_eV": 5.24, "electron_affinity_hse06_eV": 2.9, "gap_at_face_eV": 1.04, "tensile_surface_stress_averaged_over_directions_N_per_m": 0.0, "outer_atoms_move_out_from_slab_middle_A": {"Rb": -0.43, "I": 0.04}, "moment_within_spheres_of_topmost_atoms_μB": {"Cr": 3.73}, "their_moment_within_spheres_in_the_crystal_μB": {"Cr": 3.72}}, "ground_state": {"method": "r²SCAN+U+rVV10", "program": "dft", "energy_above_hull_meV_per_atom": 16, "magnetic_order": "ferrimagnetic"}, "notes_on_the_results": {"notes": ["In HSE06 the crystal and the slab may have their open shells in different states, so its band edges are less sure.", "The remaining notes are on the crystal's structure and ground state.", "The crystal's relaxation began in space group C2 with 20 atoms in the primitive cell, and ended within 0.03 Å of the higher symmetry of space group C2/c.", "The crystal lies 16 meV per atom above another structure of this formula, one from our own calculations in space group P2_1/c.", "Its opposed Cr moments are equal, as in an antiferromagnet, and it counts as ferrimagnetic only because no symmetry relates their sites."]}, "run_times": {"this_property": ["The learned potential PET-OMat, first guess at the structure, which DFT may not use (20 atoms): 10 s on 4 vCPUs (AMD EPYC).", "The learned potential PET-OMat, screening and relaxations of candidate slabs, 3 runs (at most 96 atoms): from 62 s (1 face) to 6.7 min (15 faces) on 16 vCPUs (Intel Xeon), summing to 9.0 min.", "r²SCAN+U+rVV10 relaxation in a fixed cell, 15 runs (spin-polarised): from 40 s (20 atoms, 9 k-points, cell with vacuum, 6 steps) to 10 min (40 atoms, 15 k-points, cell with vacuum, 4 steps) on 16 vCPUs, summing to 65 min.", "r²SCAN+U+rVV10 single point, 21 runs (spin-polarised): from 14 s (20 atoms, 9 k-points, cell with vacuum) to 13 min (40 atoms, 140 k-points) on 16 vCPUs, summing to 50 min.", "r²SCAN+U+rVV10 single point with band energies, 5 runs (spin-polarised): from 29 s (20 atoms, 15 k-points, bands at 1 k-point) to 11 min (60 atoms, 6 k-points, bands at 17 k-points, cell with vacuum) on 16 vCPUs, summing to 34 min.", "HSE06 single point with band energies (20 atoms, 15 k-points, bands at 3 k-points, spin-polarised): 1.9 min on 32 vCPUs (Intel Xeon).", "HSE06 single point, 2 runs (40 atoms, 2 k-points, spin-polarised, cell with vacuum): 33 to 38 min each on 32 vCPUs (Intel Xeon).", "HSE06 single point, 2 runs (20 atoms, 9 k-points, spin-polarised, cell with vacuum): 56 to 62 min each on 16 vCPUs (Intel Xeon).", "Together these used 112 vCPU-hours.", "These runs were for 5 cuts of its faces together."]}}